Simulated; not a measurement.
{"formula": "RbNaPuO3", "space_group": "P2_1/m", "property": "magnetic ground state among collinear orders", "method": {"name": "r²SCAN", "program": "dft", "known_error": "On compounds of Ce, Yb and the actinides in our tests, it told rightly whether a magnet has a net moment or is an antiferromagnet in 29 of 41, and gave moments to 30 of 43 that have no magnetic order."}, "notes": ["The moments are spins alone, and a site's is that within a sphere whose radius is about 0.4 of its atom's shortest bond.", "A label such as O1 counts that element's sites, in the structure's order.", "The values with spin–orbit coupling rest on a further run, with no atom moved and the spins started along c. All the others leave it out. A small change in an actinide's spin doesn't show that the coupling matters little.", "A partly filled 5f shell has several states in r²SCAN, and a calculation can end in one that is up to 0.1 eV per atom above the lowest, with another gap and another ranking of the magnetic orders.", "The moments on plutonium are the spins alone, without the orbital moment, which opposes the spin and is usually as large or larger. The real moments on plutonium, and their order, may be quite different, or they may vanish.", "r²SCAN puts the filled 5f levels of plutonium too high and the empty ones too low, so the real gap may be much wider than r²SCAN's, as it was by 1.5 to 2 eV in our tests of three dioxides.", "With spin–orbit coupling a gap in r²SCAN is usually too narrow, so it needn't be nearer the real one than the gap without."], "caution": "Some of these results are doubtful; see the notes after them.", "values": {"magnetic_order": "antiferromagnetic", "kind_of_order_is_decided_in_this_method": true, "net_moment_μB_per_formula_unit": 0.0, "site_moments_μB": {"Pu": [3.37, -3.37], "O1": [0.07, -0.07], "O3": [0.03, -0.03]}, "with_spin_orbit": {"sizes_of_spin_moments_μB": {"Pu": 3.21}}, "without_it_on_the_same_k_points": {"sizes_of_spin_moments_μB": {"Pu": 3.37}}, "list_of_orders": [{"order": "the ground state's order (spins opposed in all of the Pu–Pu pairs at 3.53 Å, half at 3.60 Å, half at 5.83 Å, half at 6.97 Å and none at 7.05 Å)", "energy_meV_per_magnetic_atom": -3.7}, {"order": "spins opposed in all of the Pu–Pu pairs at 3.53 Å, half at 3.60 Å, half at 5.83 Å, half at 6.97 Å and half at 7.05 Å", "energy_meV_per_magnetic_atom": -3.7}, {"order": "parallel spins", "energy_meV_per_magnetic_atom": 0}, {"order": "spins opposed in none of the Pu–Pu pairs at 3.53 Å, none at 3.60 Å, none at 5.83 Å, all at 6.97 Å and half at 7.05 Å", "energy_meV_per_magnetic_atom": 0.1}]}, "structure": {"cell": {"a": 7.059, "b": 3.517, "c": 8.54, "beta": 93.57}, "sites": [["Rb", "2e", 0.0605, 0.25, 0.3146], ["Na", "2e", 0.6906, 0.25, 0.02], ["Pu", "2e", 0.4415, 0.25, 0.6751], ["O", "2e", 0.2108, 0.25, 0.81], ["O", "2e", 0.4264, 0.25, 0.1876], ["O", "2e", 0.6665, 0.25, 0.4872]], "relaxed_in": "r²SCAN", "starting_structure": "a calculated one from the Alexandria database"}, "ground_state": {"method": "r²SCAN", "program": "dft", "energy_above_hull_meV_per_atom": 41}, "notes_on_the_results": {"notes": ["By their coarse meshes of k-points, the list's energies can be several meV off.", "Spins are opposed in all of the Pu–Pu pairs at 3.52 Å and in half at 3.61 Å. The spins form alternating (012) layers, 2.7 Å apart.", "This is the lowest state found from ten collinear starts. The list's distances and energies, per Pu, are from rougher runs with fewer k-points, on the structure relaxed from parallel spins. With the two compared states relaxed and with the full k-points, this state lies 4.7 meV per Pu below parallel spins. The list leaves out further states, from +0.2 up."]}}